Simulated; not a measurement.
{"formula": "Sc5Ga2Si", "space_group": "I4/mcm", "property": "magnetic ground state among collinear orders", "method": {"name": "r²SCAN", "program": "dft", "known_error": "On metals with no moment on V to Ni or in an f shell in our tests, it told rightly whether a magnet has a net moment or is an antiferromagnet in 4 of 7, gave moments to 7 of 18 that have no magnetic order, and made weak magnets' moments several times too large. Its competing phases and elements may have used any of our builds. Put on one zero, their energies agreed within 0.13 meV per atom in nine of ten, but about one magnetic run in fifty ended in another state."}, "notes": ["The moments are spins alone, and a site's is that within a sphere whose radius is about 0.4 of its atom's shortest bond.", "A label such as Sc1 counts that element's sites, in the structure's order.", "The polarisation is averaged over about 0.1 eV."], "caution": "Some of these results are doubtful; see the notes after them.", "structure": {"cell": {"a": 7.186, "c": 12.574}, "sites": [["Sc", "4c", 0, 0, 0], ["Sc", "16l", 0.1648, 0.6648, 0.1494], ["Ga", "8h", 0.3712, 0.8712, 0], ["Si", "4a", 0, 0, 0.25]], "relaxed_in": "r²SCAN", "starting_structure": "a calculated one from the Alexandria database"}, "values": {"magnetic_order": "ferromagnetic", "kind_of_order_is_decided_in_this_method": false, "net_moment_μB_per_formula_unit": 0.92, "magnetisation_T": 0.066, "site_moments_μB": {"Sc1": 0.1, "Sc2": 0.11}, "spin_polarisation_at_fermi_level_percent": 53, "list_of_orders": [{"order": "parallel spins", "energy_meV_per_magnetic_atom": 0}, {"order": "no moments", "energy_meV_per_magnetic_atom": 1.3}]}, "ground_state": {"method": "r²SCAN", "program": "dft", "energy_above_hull_meV_per_atom": 49}, "notes_on_the_results": {"notes": ["By their coarse meshes of k-points, the list's energies can be several meV off.", "The magnetic order is undecided, since the lowest states are too close to rank with confidence. One of them has no moments, and the values are for another. DFT often gives a metal weak moments that the real one lacks, so this one's may not be real.", "This is the lowest state found from seven collinear starts. The list's distances and energies, per Sc, are from rougher runs with fewer k-points, on the structure relaxed from parallel spins. With the full k-points, and relaxed only where that promised a gain, the best other state lies 2.1 meV per Sc higher."]}}